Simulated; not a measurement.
{"formula": "Ga2Te3", "space_group": "Cc", "property": "effective masses", "method": {"name": "r²SCAN+rVV10 without spin–orbit coupling or phonons, as the bare bands' conductivity masses, averaged over each edge's carriers at 300 K", "program": "The DFT code and BoltzTraP2 26.3.1", "known_error": "In our tests against HSE06 with spin–orbit coupling, r²SCAN's mean masses were 8% off for the electrons of 12 semiconductors and 13% off for the holes of nine, which were mostly too light."}, "notes": ["A carrier's mass is the harmonic mean over directions.", "The distance to the next band is the least at one k-point, among the states within 0.1 eV of the edge.", "Spin–orbit coupling on its heavy atoms can change the masses markedly.", "Coordinates of k are in the reciprocal axes of the conventional cell.", "The remaining notes are on the crystal's structure and ground state.", "Without spin–orbit coupling, a narrow gap in r²SCAN+rVV10 of a compound of Sb, Te, Hg or Tl can be too wide as well as too narrow.", "With spin–orbit coupling a gap in r²SCAN+rVV10 is usually too narrow, so it needn't be nearer the real one than the gap without."], "values": {"electron_mass_mₑ": 0.3, "electron_masses_by_direction_mₑ": {"at 33° from the normal to the bc plane": 0.18, "at 33° from c": 0.35, "along b": 0.61}, "electron_density_of_states_mass_mₑ": 0.54, "effective_density_of_conduction_states_at_300_K_per_cm3": 9.9e+18, "conduction_bottom_at": "near k = (0.36, 1, −0.35)", "distance_to_the_next_conduction_band_eV": 0.11, "hole_mass_mₑ": 0.4, "hole_masses_by_direction_mₑ": {"at 8° from the normal to the ab plane": 0.17, "along b": 0.92, "at 8° from a": 2.3}, "hole_density_of_states_mass_mₑ": 0.7, "effective_density_of_valence_states_at_300_K_per_cm3": 1.5e+19, "valence_top_at": "Γ", "distance_to_the_next_valence_band_eV": 0.15}, "measured": ["Measured on Ga2Te3 (α, cubic, F-43m): electron mass 0.39 m_e.", "Measured on Ga2Te3 (α, cubic, F-43m): hole mass 0.23 m_e."], "structure": {"cell": {"a": 7.231, "b": 12.634, "c": 7.21, "beta": 108.83}, "sites": [["Ga", "4a", 0, 0.0866, 0], ["Ga", "4a", 0.0283, 0.2497, 0.5032], ["Te", "4a", 0.1275, 0.4176, 0.3581], ["Te", "4a", 0.1384, 0.2637, 0.8915], ["Te", "4a", 0.1697, 0.0772, 0.3873]], "relaxed_in": "r²SCAN+rVV10", "starting_structure": "a calculated one from the Materials Project"}, "ground_state": {"method": "r²SCAN+rVV10", "program": "dft", "energy_above_hull_meV_per_atom": 0, "magnetic_order": "none"}, "run_times": {"this_property": ["r²SCAN+rVV10 single point with band energies, 6 runs (10 atoms, 36 k-points): from 14 s (bands at 63 k-points) to 31 s (bands at 283 k-points) on 16 vCPUs (AMD EPYC), summing to 2.4 min.", "r²SCAN+rVV10 single point with band energies (10 atoms, 36 k-points, bands at 1 k-point): 14 s on 4 vCPUs (AMD EPYC).", "BoltzTraP2, band interpolation and Boltzmann transport (10 atoms, 6 bands, 694 irreducible k-points): 32 s on 4 vCPUs (AMD EPYC).", "Together these used 41 vCPU-minutes."]}}